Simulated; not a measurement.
{"material": "amorphous MgSrO₂ on 4H-SiC", "family": "amorphous insulators on GaN and silicon carbide", "design": {"channel": "4H-SiC", "host": "Mg", "guest": "Sr", "share": 0.5, "nitrogen": 0}, "what": "one periodic stack of amorphous MgSrO₂ and 4H-SiC(0001), with two interfaces", "formula": "Mg27Sr27C120H24O66Si120", "method": "Quenched from the melt with the learned potential PET-MAD, and partly relaxed in r²SCAN with the channel's inner planes held. The barriers use this stack's line-up, HSE06 edges for the channel, and dielectric-dependent PBE0 edges for the vibrating glass. The channel is two mirrored halves, whose backs are capped with hydrogen and face each other across a gap.", "check_against_measurements": {"summary": "Barriers for holes were compared with 18 photoemission values from three groups, mostly of simple oxides on GaN. A change of insulator within one group's values was 0.63 eV off, against 1.03 eV for predicting no change, but among the metal oxides alone it was hardly better than predicting no change. Barriers for electrons failed the same check (1.6 eV off, no better than no change), and oxynitrides, the interface's own dipole and the other properties are unchecked.", "properties": {"barrier for holes": {"bar": "missed, with an error in a change of 0.63 eV, where 0.5 was allowed and predicting no change gives 1.03", "least_change_taken_as_resolved": "0.65 eV"}}, "failed": {"barrier for electrons": "an error in a change of 1.63 eV, against a bar of 0.50 and 1.60 for predicting no change"}}, "known_limit": "Against 12 measured cases on GaN and SiC, ten of this method's conduction edges were within about 0.8 eV, as often high as low. MgO's was about 3 eV too low, and that of an oxide of Al and Ti 1.5 eV too high. So a change in the barrier for electrons between insulators was no better than predicting none.", "caveats": ["By our own rule, a cell is partly crystallised if its cations' strongest Bragg peak is over half a perfect crystal's. Glassy ones have 0.15 to 0.4 of it, and some lie between.", "The hybrid's gaps of these glasses can miss those of real films by about 2 eV either way. Silica's is 9.9 eV against a measured 8.9 (Afanas'ev and Stesmans, 2000), and MgO's barriers on GaN are 2.3 eV for holes and 0.1 for electrons, against a measured 1.2 and 2.8 (Supardan and colleagues, 2019)."], "quench_ps": 13.8, "partly_crystallised": false, "strongest_bragg_peak_of_the_cations": 0.226, "barriers_ev": {"electrons": 0.031, "holes": 1.751}, "r2scan_gap_at_one_k_point_ev": 1.906, "largest_force_left_ev_angstrom": 0.071, "structure_from_learned_potential": {"lattice_angstrom": [[9.228, 5.328, 0.0], [-9.228, 5.328, 0.0], [0.0, 0.0, 49.517]], "sites_fractional": [["Si", 0.0003, 0.5011, 0.5534], ["Si", 0.165, 0.8322, 0.5537], ["Si", 0.9994, 0.9989, 0.5567], ["Si", 0.1679, 0.3308, 0.5535], ["Si", 0.3318, 0.6648, 0.5532], ["Si", 0.3336, 0.1646, 0.5549], ["Si", 0.5004, 0.5034, 0.5544], ["Si", 0.6665, 0.8372, 0.5542], ["Si", 0.4941, 0.9964, 0.5538], ["Si", 0.6652, 0.3333, 0.5457], ["Si", 0.8312, 0.667, 0.5547], ["Si", 0.8385, 0.1697, 0.5545], ["C", 0.166, 0.6664, 0.5403], ["C", 0.3324, 0.0003, 0.5408], ["C", 0.1668, 0.164, 0.5417], ["C", 0.3338, 0.499, 0.5408], ["C", 0.4987, 0.8333, 0.5408], ["C", 0.4986, 0.3348, 0.5409], ["C", 0.666, 0.6685, 0.5415], ["C", 0.8347, 0.0017, 0.5416], ["C", 0.6658, 0.1649, 0.5416], ["C", 0.833, 0.501, 0.5407], ["C", 0.9978, 0.8322, 0.5417], ["C", 0.0019, 0.3344, 0.5409], ["Si", 0.1668, 0.6667, 0.5026], ["Si", 0.3325, 0.9996, 0.5028], ["Si", 0.1659, 0.1653, 0.5033], ["Si", 0.3334, 0.5, 0.5027], ["Si", 0.4995, 0.833, 0.5027], ["Si", 0.4988, 0.3337, 0.502], ["Si", 0.6666, 0.6677, 0.5031], ["Si", 0.8343, 0.0003, 0.5033], ["Si", 0.6665, 0.1653, 0.5022], ["Si", 0.8342, 0.5013, 0.5019], ["Si", 0.9994, 0.8338, 0.5033], ["Si", 0.0009, 0.3333, 0.5028], ["C", 0.1667, 0.5, 0.49], ["C", 0.3333, 0.8333, 0.49], ["C", 0.1667, 1.0, 0.49], ["C", 0.3333, 0.3333, 0.49], ["C", 0.5, 0.6667, 0.49], ["C", 0.5, 0.1667, 0.49], ["C", 0.6667, 0.5, 0.49], ["C", 0.8333, 0.8333, 0.49], ["C", 0.6667, 1.0, 0.49], ["C", 0.8333, 0.3333, 0.49], ["C", 0.0, 0.6667, 0.49], ["C", 0.0, 0.1667, 0.49], ["Si", 0.1667, 0.5, 0.4517], ["Si", 0.3333, 0.8333, 0.4517], ["Si", 0.1667, 1.0, 0.4517], ["Si", 0.3333, 0.3333, 0.4517], ["Si", 0.5, 0.6667, 0.4517], ["Si", 0.5, 0.1667, 0.4517], ["Si", 0.6667, 0.5, 0.4517], ["Si", 0.8333, 0.8333, 0.4517], ["Si", 0.6667, 1.0, 0.4517], ["Si", 0.8333, 0.3333, 0.4517], ["Si", 0.0, 0.6667, 0.4517], ["Si", 0.0, 0.1667, 0.4517], ["C", 0.1667, 0.6667, 0.439], ["C", 0.3333, 0.0, 0.439], ["C", 0.1667, 0.1667, 0.439], ["C", 0.3333, 0.5, 0.439], ["C", 0.5, 0.8333, 0.439], ["C", 0.5, 0.3333, 0.439], ["C", 0.6667, 0.6667, 0.439], ["C", 0.8333, 0.0, 0.439], ["C", 0.6667, 0.1667, 0.439], ["C", 0.8333, 0.5, 0.439], ["C", 0.0, 0.8333, 0.439], ["C", 0.0, 0.3333, 0.439], ["Si", 0.1667, 0.6667, 0.4009], ["Si", 0.3333, 0.0, 0.4009], ["Si", 0.1667, 0.1667, 0.4009], ["Si", 0.3333, 0.5, 0.4009], ["Si", 0.5, 0.8333, 0.4009], ["Si", 0.5, 0.3333, 0.4009], ["Si", 0.6667, 0.6667, 0.4009], ["Si", 0.8333, 0.0, 0.4009], ["Si", 0.6667, 0.1667, 0.4009], ["Si", 0.8333, 0.5, 0.4009], ["Si", 0.0, 0.8333, 0.4009], ["Si", 0.0, 0.3333, 0.4009], ["C", 1.0, 0.5, 0.3883], ["C", 0.1667, 0.8333, 0.3883], ["C", 0.0, 0.0, 0.3883], ["C", 0.1667, 0.3333, 0.3883], ["C", 0.3333, 0.6667, 0.3883], ["C", 0.3333, 0.1667, 0.3883], ["C", 0.5, 0.5, 0.3883], ["C", 0.6667, 0.8333, 0.3883], ["C", 0.5, 1.0, 0.3883], ["C", 0.6667, 0.3333, 0.3883], ["C", 0.8333, 0.6667, 0.3883], ["C", 0.8333, 0.1667, 0.3883], ["Si", 1.0, 0.5, 0.35], ["Si", 0.1667, 0.8333, 0.35], ["Si", 0.0, 0.0, 0.35], ["Si", 0.1667, 0.3333, 0.35], ["Si", 0.3333, 0.6667, 0.35], ["Si", 0.3333, 0.1667, 0.35], ["Si", 0.5, 0.5, 0.35], ["Si", 0.6667, 0.8333, 0.35], ["Si", 0.5, 1.0, 0.35], ["Si", 0.6667, 0.3333, 0.35], ["Si", 0.8333, 0.6667, 0.35], ["Si", 0.8333, 0.1667, 0.35], ["C", 0.1667, 0.6667, 0.3373], ["C", 0.3333, 0.0, 0.3373], ["C", 0.1667, 0.1667, 0.3373], ["C", 0.3333, 0.5, 0.3373], ["C", 0.5, 0.8333, 0.3373], ["C", 0.5, 0.3333, 0.3373], ["C", 0.6667, 0.6667, 0.3373], ["C", 0.8333, 0.0, 0.3373], ["C", 0.6667, 0.1667, 0.3373], ["C", 0.8333, 0.5, 0.3373], ["C", 0.0, 0.8333, 0.3373], ["C", 0.0, 0.3333, 0.3373], ["H", 0.1667, 0.6667, 0.3157], ["H", 0.3333, 0.0, 0.3157], ["H", 0.1667, 0.1667, 0.3157], ["H", 0.3333, 0.5, 0.3157], ["H", 0.5, 0.8333, 0.3157], ["H", 0.5, 0.3333, 0.3157], ["H", 0.6667, 0.6667, 0.3157], ["H", 0.8333, 0.0, 0.3157], ["H", 0.6667, 0.1667, 0.3157], ["H", 0.8333, 0.5, 0.3157], ["H", 0.0, 0.8333, 0.3157], ["H", 0.0, 0.3333, 0.3157], ["Si", 0.9975, 0.502, 0.0006], ["Si", 0.1701, 0.8391, 0.999], ["Si", 0.9984, 0.9993, 0.9996], ["Si", 0.1647, 0.3354, 0.9984], ["Si", 0.3294, 0.6687, 0.0002], ["Si", 0.336, 0.1733, 0.9987], ["Si", 0.5007, 0.5089, 0.9977], ["Si", 0.67, 0.8391, 0.0022], ["Si", 0.4998, 0.0071, 0.0005], ["Si", 0.6661, 0.3356, 0.9987], ["Si", 0.835, 0.6685, 0.0008], ["Si", 0.8317, 0.1673, 0.001], ["C", 0.1647, 0.6694, 0.0127], ["C", 0.3336, 0.006, 0.0125], ["C", 0.1662, 0.169, 0.0113], ["C", 0.3313, 0.5016, 0.0117], ["C", 0.4989, 0.8364, 0.0125], ["C", 0.5009, 0.3402, 0.0112], ["C", 0.667, 0.6697, 0.0128], ["C", 0.8359, 0.0035, 0.0137], ["C", 0.6669, 0.1703, 0.0131], ["C", 0.8317, 0.5003, 0.0128], ["C", 0.0023, 0.8363, 0.0126], ["C", 0.9999, 0.3355, 0.0123], ["Si", 0.1662, 0.6672, 0.0508], ["Si", 0.3332, 0.0013, 0.0507], ["Si", 0.1668, 0.1671, 0.0502], ["Si", 0.3329, 0.4998, 0.0503], ["Si", 0.4995, 0.8338, 0.0509], ["Si", 0.5002, 0.3348, 0.0501], ["Si", 0.6663, 0.6664, 0.0509], ["Si", 0.8341, 0.0006, 0.0514], ["Si", 0.6666, 0.1676, 0.051], ["Si", 0.8328, 0.4996, 0.0509], ["Si", 0.0008, 0.8341, 0.0507], ["Si", 0.0004, 0.3338, 0.0507], ["C", 0.1667, 0.5, 0.0635], ["C", 0.3333, 0.8333, 0.0635], ["C", 0.1667, 1.0, 0.0635], ["C", 0.3333, 0.3333, 0.0635], ["C", 0.5, 0.6667, 0.0635], ["C", 0.5, 0.1667, 0.0635], ["C", 0.6667, 0.5, 0.0635], ["C", 0.8333, 0.8333, 0.0635], ["C", 0.6667, 1.0, 0.0635], ["C", 0.8333, 0.3333, 0.0635], ["C", 0.0, 0.6667, 0.0635], ["C", 0.0, 0.1667, 0.0635], ["Si", 0.1667, 0.5, 0.1017], ["Si", 0.3333, 0.8333, 0.1017], ["Si", 0.1667, 1.0, 0.1017], ["Si", 0.3333, 0.3333, 0.1017], ["Si", 0.5, 0.6667, 0.1017], ["Si", 0.5, 0.1667, 0.1017], ["Si", 0.6667, 0.5, 0.1017], ["Si", 0.8333, 0.8333, 0.1017], ["Si", 0.6667, 1.0, 0.1017], ["Si", 0.8333, 0.3333, 0.1017], ["Si", 0.0, 0.6667, 0.1017], ["Si", 0.0, 0.1667, 0.1017], ["C", 0.1667, 0.6667, 0.1144], ["C", 0.3333, 0.0, 0.1144], ["C", 0.1667, 0.1667, 0.1144], ["C", 0.3333, 0.5, 0.1144], ["C", 0.5, 0.8333, 0.1144], ["C", 0.5, 0.3333, 0.1144], ["C", 0.6667, 0.6667, 0.1144], ["C", 0.8333, 0.0, 0.1144], ["C", 0.6667, 0.1667, 0.1144], ["C", 0.8333, 0.5, 0.1144], ["C", 0.0, 0.8333, 0.1144], ["C", 0.0, 0.3333, 0.1144], ["Si", 0.1667, 0.6667, 0.1526], ["Si", 0.3333, 0.0, 0.1526], ["Si", 0.1667, 0.1667, 0.1526], ["Si", 0.3333, 0.5, 0.1526], ["Si", 0.5, 0.8333, 0.1526], ["Si", 0.5, 0.3333, 0.1526], ["Si", 0.6667, 0.6667, 0.1526], ["Si", 0.8333, 0.0, 0.1526], ["Si", 0.6667, 0.1667, 0.1526], ["Si", 0.8333, 0.5, 0.1526], ["Si", 0.0, 0.8333, 0.1526], ["Si", 0.0, 0.3333, 0.1526], ["C", 1.0, 0.5, 0.1651], ["C", 0.1667, 0.8333, 0.1651], ["C", 0.0, 0.0, 0.1651], ["C", 0.1667, 0.3333, 0.1651], ["C", 0.3333, 0.6667, 0.1651], ["C", 0.3333, 0.1667, 0.1651], ["C", 0.5, 0.5, 0.1651], ["C", 0.6667, 0.8333, 0.1651], ["C", 0.5, 1.0, 0.1651], ["C", 0.6667, 0.3333, 0.1651], ["C", 0.8333, 0.6667, 0.1651], ["C", 0.8333, 0.1667, 0.1651], ["Si", 1.0, 0.5, 0.2034], ["Si", 0.1667, 0.8333, 0.2034], ["Si", 0.0, 0.0, 0.2034], ["Si", 0.1667, 0.3333, 0.2034], ["Si", 0.3333, 0.6667, 0.2034], ["Si", 0.3333, 0.1667, 0.2034], ["Si", 0.5, 0.5, 0.2034], ["Si", 0.6667, 0.8333, 0.2034], ["Si", 0.5, 1.0, 0.2034], ["Si", 0.6667, 0.3333, 0.2034], ["Si", 0.8333, 0.6667, 0.2034], ["Si", 0.8333, 0.1667, 0.2034], ["C", 0.1667, 0.6667, 0.2161], ["C", 0.3333, 0.0, 0.2161], ["C", 0.1667, 0.1667, 0.2161], ["C", 0.3333, 0.5, 0.2161], ["C", 0.5, 0.8333, 0.2161], ["C", 0.5, 0.3333, 0.2161], ["C", 0.6667, 0.6667, 0.2161], ["C", 0.8333, 0.0, 0.2161], ["C", 0.6667, 0.1667, 0.2161], ["C", 0.8333, 0.5, 0.2161], ["C", 0.0, 0.8333, 0.2161], ["C", 0.0, 0.3333, 0.2161], ["H", 0.1667, 0.6667, 0.2377], ["H", 0.3333, 0.0, 0.2377], ["H", 0.1667, 0.1667, 0.2377], ["H", 0.3333, 0.5, 0.2377], ["H", 0.5, 0.8333, 0.2377], ["H", 0.5, 0.3333, 0.2377], ["H", 0.6667, 0.6667, 0.2377], ["H", 0.8333, 0.0, 0.2377], ["H", 0.6667, 0.1667, 0.2377], ["H", 0.8333, 0.5, 0.2377], ["H", 0.0, 0.8333, 0.2377], ["H", 0.0, 0.3333, 0.2377], ["O", 0.5586, 0.8809, 0.688], ["Mg", 0.6641, 0.6762, 0.605], ["O", 0.7188, 0.3251, 0.7696], ["Mg", 0.1531, 0.6605, 0.9494], ["O", 0.2873, 0.2733, 0.6429], ["O", 0.2858, 0.8226, 0.6416], ["Sr", 0.5511, 0.316, 0.8025], ["O", 0.0908, 0.5504, 0.7446], ["O", 0.0726, 0.9623, 0.7287], ["O", 0.4849, 0.5691, 0.8761], ["O", 0.1755, 0.3347, 0.5868], ["O", 0.7625, 0.7409, 0.9138], ["Sr", 0.0013, 0.6974, 0.7113], ["O", 0.2, 0.9208, 0.8675], ["Mg", 0.5283, 0.1503, 0.7542], ["O", 0.5417, 0.2147, 0.8462], ["O", 0.0874, 0.2934, 0.7922], ["Mg", 0.1555, 0.4918, 0.6018], ["O", 0.6613, 0.8409, 0.5873], ["Mg", 0.3413, 0.8866, 0.8883], ["O", 0.6801, 0.8523, 0.9688], ["Sr", 0.0335, 0.2646, 0.8847], ["O", 0.179, 0.1917, 0.9108], ["O", 0.9055, 0.3367, 0.914], ["O", 0.1858, 0.8394, 0.9663], ["Sr", 1.0, 0.9059, 0.8913], ["Mg", 0.4357, 0.3001, 0.6723], ["O", 0.0093, 0.5743, 0.8039], ["O", 0.414, 0.8058, 0.8615], ["Sr", 0.1638, 0.349, 0.6793], ["O", 0.4903, 0.9888, 0.5869], ["O", 0.9524, 0.62, 0.6554], ["Mg", 0.9736, 0.3242, 0.9494], ["Sr", 0.8476, 0.6699, 0.8039], ["O", 0.2472, 0.6134, 0.6842], ["O", 0.1731, 0.8334, 0.5862], ["Sr", 0.2351, 0.7653, 0.7753], ["Sr", 0.3538, 0.1759, 0.8772], ["O", 0.8879, 0.0234, 0.8688], ["Mg", 0.135, 0.6212, 0.6545], ["O", 0.9961, 0.4989, 0.967], ["Sr", 0.997, 0.1687, 0.6249], ["O", 0.7643, 0.6576, 0.6994], ["O", 0.3258, 0.6301, 0.8076], ["Sr", 0.1923, 0.0938, 0.7706], ["O", 0.3975, 0.0936, 0.6797], ["Sr", 0.4918, 0.6485, 0.6697], ["Mg", 0.5052, 0.715, 0.951], ["Mg", 0.5653, 0.8871, 0.7274], ["O", 0.6246, 0.3742, 0.6534], ["O", 0.9959, 0.5017, 0.5858], ["Mg", 0.1138, 0.4691, 0.8136], ["O", 0.3855, 0.042, 0.7859], ["O", 0.6715, 0.1255, 0.6345], ["O", 0.9904, 0.9913, 0.966], ["O", 0.0849, 0.4349, 0.6371], ["O", 0.5054, 0.0213, 0.9675], ["O", 0.8389, 0.6715, 0.9683], ["Mg", 0.3572, 0.6069, 0.849], ["Sr", 0.8278, 0.3879, 0.6249], ["Sr", 0.8148, 0.514, 0.9337], ["O", 0.5665, 0.3784, 0.9108], ["Sr", 0.0031, 0.8072, 0.6197], ["Mg", 0.2608, 0.6627, 0.7213], ["O", 0.4355, 0.0656, 0.9122], ["Sr", 0.8272, 0.9113, 0.6928], ["Sr", 0.5932, 0.7753, 0.7842], ["O", 0.354, 0.1803, 0.5872], ["O", 0.1512, 0.3247, 0.9646], ["Sr", 0.9266, 0.0762, 0.8207], ["O", 0.4153, 0.7188, 0.7482], ["O", 0.7207, 0.72, 0.642], ["Mg", 0.3245, 0.8189, 0.6042], ["Mg", 0.8979, 0.8501, 0.7516], ["O", 0.3367, 0.1805, 0.9652], ["Sr", 0.6932, 0.1529, 0.6825], ["Mg", 0.8228, 0.8179, 0.9499], ["Mg", 0.5021, 0.2163, 0.9409], ["O", 0.9259, 0.1451, 0.6739], ["O", 0.4999, 0.5027, 0.5876], ["Mg", 0.6629, 0.0125, 0.9496], ["O", 0.5591, 0.53, 0.7847], ["O", 0.3234, 0.6587, 0.5863], ["Mg", 0.9165, 0.4985, 0.7664], ["O", 0.6976, 0.0123, 0.8043], ["O", 0.9993, 0.9978, 0.5893], ["Sr", 0.6328, 0.8418, 0.8839], ["O", 0.8284, 0.1603, 0.9679], ["Sr", 0.7116, 0.301, 0.8812], ["O", 0.8775, 0.6556, 0.7565], ["O", 0.9475, 0.9138, 0.7902], ["Mg", 0.1566, 0.1513, 0.9494], ["O", 0.271, 0.8509, 0.7164], ["O", 0.6639, 0.3318, 0.9659], ["Sr", 0.6038, 0.4862, 0.733], ["Mg", 0.2847, 0.0442, 0.7144], ["Sr", 0.3067, 0.4749, 0.7689], ["Mg", 0.3638, 0.9057, 0.9395], ["Mg", 0.6664, 0.0138, 0.6046], ["O", 0.8358, 0.1728, 0.5871], ["Mg", 0.3689, 0.8835, 0.6797], ["O", 0.8315, 0.5653, 0.8753], ["O", 0.3972, 0.2133, 0.7406], ["Sr", 0.0806, 0.6456, 0.8657], ["Sr", 0.379, 0.4361, 0.9214], ["Sr", 0.8206, 0.1505, 0.7629], ["Sr", 0.4428, 0.1195, 0.6298], ["Mg", 0.7535, 0.5807, 0.6633], ["O", 0.4162, 0.4353, 0.6965], ["O", 0.1432, 0.461, 0.853], ["O", 0.8195, 0.6549, 0.5873], ["O", 0.5311, 0.8628, 0.925], ["Mg", 0.3399, 0.3326, 0.6061], ["O", 0.7453, 0.8943, 0.7423], ["O", 0.2064, 0.7408, 0.9142], ["O", 0.3244, 0.6727, 0.9669], ["Mg", 0.6599, 0.5672, 0.8881], ["O", 0.4994, 0.5346, 0.9648], ["O", 0.631, 0.0894, 0.7317], ["Sr", 0.4833, 0.9868, 0.8257]]}, "structure_after_r2scan": {"lattice_angstrom": [[9.228, 5.328, 0.0], [-9.228, 5.328, 0.0], [0.0, 0.0, 49.517]], "sites_fractional": [["Si", 0.9993, 0.4993, 0.5534], ["Si", 0.1641, 0.8309, 0.5537], ["Si", 0.9989, 0.9975, 0.5565], ["Si", 0.1678, 0.3289, 0.5537], ["Si", 0.3316, 0.6638, 0.5532], ["Si", 0.3339, 0.1632, 0.5552], ["Si", 0.5002, 0.5019, 0.5542], ["Si", 0.6661, 0.8354, 0.5543], ["Si", 0.4941, 0.9961, 0.5535], ["Si", 0.6654, 0.3325, 0.546], ["Si", 0.8309, 0.6654, 0.5544], ["Si", 0.8377, 0.1684, 0.5541], ["C", 0.1655, 0.6653, 0.5404], ["C", 0.3317, 0.9989, 0.5409], ["C", 0.1669, 0.1628, 0.5419], ["C", 0.3331, 0.4978, 0.5409], ["C", 0.4987, 0.8323, 0.5409], ["C", 0.4985, 0.3333, 0.541], ["C", 0.6658, 0.6676, 0.5414], ["C", 0.8339, 0.0002, 0.5416], ["C", 0.6655, 0.1643, 0.5414], ["C", 0.8328, 0.4998, 0.5405], ["C", 0.9976, 0.8314, 0.5416], ["C", 0.002, 0.3332, 0.541], ["Si", 0.1667, 0.6664, 0.5027], ["Si", 0.3323, 0.9994, 0.5029], ["Si", 0.1661, 0.165, 0.5034], ["Si", 0.3333, 0.4999, 0.5028], ["Si", 0.4993, 0.8327, 0.5029], ["Si", 0.4988, 0.3334, 0.5021], ["Si", 0.6665, 0.6676, 0.5031], ["Si", 0.8342, 0.9999, 0.5034], ["Si", 0.6663, 0.1654, 0.5021], ["Si", 0.834, 0.5009, 0.5019], ["Si", 0.9993, 0.8336, 0.5034], ["Si", 0.0011, 0.3331, 0.5029], ["C", 0.1667, 0.5, 0.49], ["C", 0.3333, 0.8333, 0.49], ["C", 0.1667, 1.0, 0.49], ["C", 0.3333, 0.3333, 0.49], ["C", 0.5, 0.6667, 0.49], ["C", 0.5, 0.1667, 0.49], ["C", 0.6667, 0.5, 0.49], ["C", 0.8333, 0.8333, 0.49], ["C", 0.6667, 1.0, 0.49], ["C", 0.8333, 0.3333, 0.49], ["C", 0.0, 0.6667, 0.49], ["C", 0.0, 0.1667, 0.49], ["Si", 0.1667, 0.5, 0.4517], ["Si", 0.3333, 0.8333, 0.4517], ["Si", 0.1667, 1.0, 0.4517], ["Si", 0.3333, 0.3333, 0.4517], ["Si", 0.5, 0.6667, 0.4517], ["Si", 0.5, 0.1667, 0.4517], ["Si", 0.6667, 0.5, 0.4517], ["Si", 0.8333, 0.8333, 0.4517], ["Si", 0.6667, 1.0, 0.4517], ["Si", 0.8333, 0.3333, 0.4517], ["Si", 0.0, 0.6667, 0.4517], ["Si", 0.0, 0.1667, 0.4517], ["C", 0.1667, 0.6667, 0.439], ["C", 0.3333, 0.0, 0.439], ["C", 0.1667, 0.1667, 0.439], ["C", 0.3333, 0.5, 0.439], ["C", 0.5, 0.8333, 0.439], ["C", 0.5, 0.3333, 0.439], ["C", 0.6667, 0.6667, 0.439], ["C", 0.8333, 0.0, 0.439], ["C", 0.6667, 0.1667, 0.439], ["C", 0.8333, 0.5, 0.439], ["C", 0.0, 0.8333, 0.439], ["C", 0.0, 0.3333, 0.439], ["Si", 0.1667, 0.6667, 0.4009], ["Si", 0.3333, 0.0, 0.4009], ["Si", 0.1667, 0.1667, 0.4009], ["Si", 0.3333, 0.5, 0.4009], ["Si", 0.5, 0.8333, 0.4009], ["Si", 0.5, 0.3333, 0.4009], ["Si", 0.6667, 0.6667, 0.4009], ["Si", 0.8333, 0.0, 0.4009], ["Si", 0.6667, 0.1667, 0.4009], ["Si", 0.8333, 0.5, 0.4009], ["Si", 0.0, 0.8333, 0.4009], ["Si", 0.0, 0.3333, 0.4009], ["C", 1.0, 0.5, 0.3883], ["C", 0.1667, 0.8333, 0.3883], ["C", 0.0, 0.0, 0.3883], ["C", 0.1667, 0.3333, 0.3883], ["C", 0.3333, 0.6667, 0.3883], ["C", 0.3333, 0.1667, 0.3883], ["C", 0.5, 0.5, 0.3883], ["C", 0.6667, 0.8333, 0.3883], ["C", 0.5, 1.0, 0.3883], ["C", 0.6667, 0.3333, 0.3883], ["C", 0.8333, 0.6667, 0.3883], ["C", 0.8333, 0.1667, 0.3883], ["Si", 1.0, 0.5, 0.35], ["Si", 0.1667, 0.8333, 0.35], ["Si", 0.0, 0.0, 0.35], ["Si", 0.1667, 0.3333, 0.35], ["Si", 0.3333, 0.6667, 0.35], ["Si", 0.3333, 0.1667, 0.35], ["Si", 0.5, 0.5, 0.35], ["Si", 0.6667, 0.8333, 0.35], ["Si", 0.5, 1.0, 0.35], ["Si", 0.6667, 0.3333, 0.35], ["Si", 0.8333, 0.6667, 0.35], ["Si", 0.8333, 0.1667, 0.35], ["C", 0.1667, 0.6667, 0.3373], ["C", 0.3333, 0.0, 0.3373], ["C", 0.1667, 0.1667, 0.3373], ["C", 0.3333, 0.5, 0.3373], ["C", 0.5, 0.8333, 0.3373], ["C", 0.5, 0.3333, 0.3373], ["C", 0.6667, 0.6667, 0.3373], ["C", 0.8333, 0.0, 0.3373], ["C", 0.6667, 0.1667, 0.3373], ["C", 0.8333, 0.5, 0.3373], ["C", 0.0, 0.8333, 0.3373], ["C", 0.0, 0.3333, 0.3373], ["H", 0.1667, 0.6667, 0.3157], ["H", 0.3333, 0.0, 0.3157], ["H", 0.1667, 0.1667, 0.3157], ["H", 0.3333, 0.5, 0.3157], ["H", 0.5, 0.8333, 0.3157], ["H", 0.5, 0.3333, 0.3157], ["H", 0.6667, 0.6667, 0.3157], ["H", 0.8333, 0.0, 0.3157], ["H", 0.6667, 0.1667, 0.3157], ["H", 0.8333, 0.5, 0.3157], ["H", 0.0, 0.8333, 0.3157], ["H", 0.0, 0.3333, 0.3157], ["Si", 0.9969, 0.4975, 0.0007], ["Si", 0.1687, 0.8356, 0.9993], ["Si", 0.0007, 0.9992, 0.9989], ["Si", 0.165, 0.3325, 0.9986], ["Si", 0.3294, 0.6673, 0.0004], ["Si", 0.336, 0.1692, 0.9996], ["Si", 0.5005, 0.5046, 0.9977], ["Si", 0.6722, 0.8359, 0.0016], ["Si", 0.5008, 0.0031, 0.0011], ["Si", 0.6658, 0.3336, 0.9993], ["Si", 0.8353, 0.6662, 0.0005], ["Si", 0.831, 0.1645, 0.0005], ["C", 0.164, 0.6663, 0.0128], ["C", 0.3341, 0.0019, 0.0127], ["C", 0.1671, 0.1671, 0.0116], ["C", 0.3318, 0.5002, 0.0114], ["C", 0.5008, 0.8338, 0.0123], ["C", 0.5007, 0.3375, 0.0117], ["C", 0.6672, 0.6667, 0.0126], ["C", 0.8365, 0.0016, 0.0131], ["C", 0.667, 0.1681, 0.0131], ["C", 0.8322, 0.4984, 0.0127], ["C", 0.0019, 0.8348, 0.0123], ["C", 0.9993, 0.3319, 0.0124], ["Si", 0.1658, 0.6664, 0.0508], ["Si", 0.3332, 0.0004, 0.0508], ["Si", 0.1665, 0.1665, 0.0503], ["Si", 0.3329, 0.4995, 0.0502], ["Si", 0.5, 0.8332, 0.0508], ["Si", 0.5002, 0.3346, 0.0502], ["Si", 0.6663, 0.666, 0.0507], ["Si", 0.8344, 0.0003, 0.051], ["Si", 0.6667, 0.1672, 0.0509], ["Si", 0.8328, 0.4994, 0.0508], ["Si", 0.0007, 0.8339, 0.0505], ["Si", 1.0, 0.3329, 0.0507], ["C", 0.1667, 0.5, 0.0635], ["C", 0.3333, 0.8333, 0.0635], ["C", 0.1667, 1.0, 0.0635], ["C", 0.3333, 0.3333, 0.0635], ["C", 0.5, 0.6667, 0.0635], ["C", 0.5, 0.1667, 0.0635], ["C", 0.6667, 0.5, 0.0635], ["C", 0.8333, 0.8333, 0.0635], ["C", 0.6667, 1.0, 0.0635], ["C", 0.8333, 0.3333, 0.0635], ["C", 0.0, 0.6667, 0.0635], ["C", 0.0, 0.1667, 0.0635], ["Si", 0.1667, 0.5, 0.1017], ["Si", 0.3333, 0.8333, 0.1017], ["Si", 0.1667, 1.0, 0.1017], ["Si", 0.3333, 0.3333, 0.1017], ["Si", 0.5, 0.6667, 0.1017], ["Si", 0.5, 0.1667, 0.1017], ["Si", 0.6667, 0.5, 0.1017], ["Si", 0.8333, 0.8333, 0.1017], ["Si", 0.6667, 1.0, 0.1017], ["Si", 0.8333, 0.3333, 0.1017], ["Si", 0.0, 0.6667, 0.1017], ["Si", 0.0, 0.1667, 0.1017], ["C", 0.1667, 0.6667, 0.1144], ["C", 0.3333, 0.0, 0.1144], ["C", 0.1667, 0.1667, 0.1144], ["C", 0.3333, 0.5, 0.1144], ["C", 0.5, 0.8333, 0.1144], ["C", 0.5, 0.3333, 0.1144], ["C", 0.6667, 0.6667, 0.1144], ["C", 0.8333, 0.0, 0.1144], ["C", 0.6667, 0.1667, 0.1144], ["C", 0.8333, 0.5, 0.1144], ["C", 0.0, 0.8333, 0.1144], ["C", 0.0, 0.3333, 0.1144], ["Si", 0.1667, 0.6667, 0.1526], ["Si", 0.3333, 0.0, 0.1526], ["Si", 0.1667, 0.1667, 0.1526], ["Si", 0.3333, 0.5, 0.1526], ["Si", 0.5, 0.8333, 0.1526], ["Si", 0.5, 0.3333, 0.1526], ["Si", 0.6667, 0.6667, 0.1526], ["Si", 0.8333, 0.0, 0.1526], ["Si", 0.6667, 0.1667, 0.1526], ["Si", 0.8333, 0.5, 0.1526], ["Si", 0.0, 0.8333, 0.1526], ["Si", 0.0, 0.3333, 0.1526], ["C", 1.0, 0.5, 0.1651], ["C", 0.1667, 0.8333, 0.1651], ["C", 0.0, 0.0, 0.1651], ["C", 0.1667, 0.3333, 0.1651], ["C", 0.3333, 0.6667, 0.1651], ["C", 0.3333, 0.1667, 0.1651], ["C", 0.5, 0.5, 0.1651], ["C", 0.6667, 0.8333, 0.1651], ["C", 0.5, 1.0, 0.1651], ["C", 0.6667, 0.3333, 0.1651], ["C", 0.8333, 0.6667, 0.1651], ["C", 0.8333, 0.1667, 0.1651], ["Si", 1.0, 0.5, 0.2034], ["Si", 0.1667, 0.8333, 0.2034], ["Si", 0.0, 0.0, 0.2034], ["Si", 0.1667, 0.3333, 0.2034], ["Si", 0.3333, 0.6667, 0.2034], ["Si", 0.3333, 0.1667, 0.2034], ["Si", 0.5, 0.5, 0.2034], ["Si", 0.6667, 0.8333, 0.2034], ["Si", 0.5, 1.0, 0.2034], ["Si", 0.6667, 0.3333, 0.2034], ["Si", 0.8333, 0.6667, 0.2034], ["Si", 0.8333, 0.1667, 0.2034], ["C", 0.1667, 0.6667, 0.2161], ["C", 0.3333, 0.0, 0.2161], ["C", 0.1667, 0.1667, 0.2161], ["C", 0.3333, 0.5, 0.2161], ["C", 0.5, 0.8333, 0.2161], ["C", 0.5, 0.3333, 0.2161], ["C", 0.6667, 0.6667, 0.2161], ["C", 0.8333, 0.0, 0.2161], ["C", 0.6667, 0.1667, 0.2161], ["C", 0.8333, 0.5, 0.2161], ["C", 0.0, 0.8333, 0.2161], ["C", 0.0, 0.3333, 0.2161], ["H", 0.1667, 0.6667, 0.2377], ["H", 0.3333, 0.0, 0.2377], ["H", 0.1667, 0.1667, 0.2377], ["H", 0.3333, 0.5, 0.2377], ["H", 0.5, 0.8333, 0.2377], ["H", 0.5, 0.3333, 0.2377], ["H", 0.6667, 0.6667, 0.2377], ["H", 0.8333, 0.0, 0.2377], ["H", 0.6667, 0.1667, 0.2377], ["H", 0.8333, 0.5, 0.2377], ["H", 0.0, 0.8333, 0.2377], ["H", 0.0, 0.3333, 0.2377], ["O", 0.5766, 0.8755, 0.6889], ["Mg", 0.6633, 0.6709, 0.6048], ["O", 0.7393, 0.3123, 0.7698], ["Mg", 0.1472, 0.6514, 0.9497], ["O", 0.3244, 0.2887, 0.6445], ["O", 0.2997, 0.8301, 0.6414], ["Sr", 0.5598, 0.297, 0.8016], ["O", 0.1148, 0.5116, 0.7416], ["O", 0.0843, 0.9504, 0.7291], ["O", 0.5327, 0.5787, 0.8713], ["O", 0.1755, 0.331, 0.5872], ["O", 0.7913, 0.7298, 0.9119], ["Sr", 0.0201, 0.6931, 0.7101], ["O", 0.2493, 0.9195, 0.8633], ["Mg", 0.5441, 0.1303, 0.7549], ["O", 0.5849, 0.2133, 0.8448], ["O", 0.1298, 0.265, 0.7889], ["Mg", 0.1551, 0.4891, 0.6011], ["O", 0.6613, 0.8378, 0.5876], ["Mg", 0.3595, 0.8667, 0.8904], ["O", 0.6836, 0.8445, 0.9679], ["Sr", 0.0666, 0.2558, 0.885], ["O", 0.2328, 0.2157, 0.9107], ["O", 0.9222, 0.3259, 0.9122], ["O", 0.1826, 0.8328, 0.9666], ["Sr", 0.0327, 0.8659, 0.8879], ["Mg", 0.4504, 0.2954, 0.6771], ["O", 0.0458, 0.5487, 0.8019], ["O", 0.4305, 0.7873, 0.8629], ["Sr", 0.1786, 0.3515, 0.676], ["O", 0.4913, 0.9904, 0.5868], ["O", 0.9715, 0.6273, 0.657], ["Mg", 0.9781, 0.3163, 0.9489], ["Sr", 0.8644, 0.6349, 0.8053], ["O", 0.2747, 0.6205, 0.6816], ["O", 0.1701, 0.8304, 0.5863], ["Sr", 0.264, 0.7434, 0.7741], ["Sr", 0.4005, 0.17, 0.8781], ["O", 0.9254, 0.0083, 0.8696], ["Mg", 0.1527, 0.6263, 0.6534], ["O", 0.9941, 0.4888, 0.967], ["Sr", 0.9842, 0.16, 0.6235], ["O", 0.7738, 0.6582, 0.7007], ["O", 0.3579, 0.6348, 0.8089], ["Sr", 0.2063, 0.0684, 0.774], ["O", 0.4053, 0.0848, 0.6819], ["Sr", 0.5275, 0.6424, 0.6754], ["Mg", 0.5017, 0.7032, 0.9519], ["Mg", 0.5889, 0.8731, 0.7283], ["O", 0.6468, 0.3685, 0.661], ["O", 0.9935, 0.4974, 0.5859], ["Mg", 0.1637, 0.4457, 0.8098], ["O", 0.4071, 0.0155, 0.7861], ["O", 0.6813, 0.1244, 0.6349], ["O", 0.9992, 0.9957, 0.9651], ["O", 0.086, 0.4323, 0.6367], ["O", 0.5072, 0.0125, 0.9676], ["O", 0.8394, 0.6669, 0.968], ["Mg", 0.3905, 0.5979, 0.8484], ["Sr", 0.8318, 0.387, 0.6256], ["Sr", 0.8156, 0.5005, 0.9348], ["O", 0.6238, 0.3915, 0.9013], ["Sr", 0.9977, 0.804, 0.6194], ["Mg", 0.2801, 0.6531, 0.7194], ["O", 0.4391, 0.0486, 0.915], ["Sr", 0.8701, 0.9231, 0.6975], ["Sr", 0.5973, 0.7419, 0.7854], ["O", 0.355, 0.1781, 0.5876], ["O", 0.1511, 0.3199, 0.9651], ["Sr", 0.9515, 0.0486, 0.8217], ["O", 0.4344, 0.6927, 0.7457], ["O", 0.7271, 0.7012, 0.6416], ["Mg", 0.3254, 0.8209, 0.6035], ["Mg", 0.914, 0.8267, 0.7538], ["O", 0.3397, 0.1717, 0.9664], ["Sr", 0.7069, 0.1427, 0.6831], ["Mg", 0.8365, 0.8174, 0.9485], ["Mg", 0.5003, 0.1766, 0.9464], ["O", 0.9439, 0.1399, 0.6733], ["O", 0.5004, 0.5, 0.5874], ["Mg", 0.6634, 0.0016, 0.9487], ["O", 0.6127, 0.5266, 0.7844], ["O", 0.3228, 0.6578, 0.5864], ["Mg", 0.9468, 0.4777, 0.7651], ["O", 0.7208, 0.9875, 0.8065], ["O", 0.9971, 0.9952, 0.5892], ["Sr", 0.6629, 0.842, 0.8839], ["O", 0.8243, 0.1566, 0.9673], ["Sr", 0.7846, 0.341, 0.8729], ["O", 0.9105, 0.6362, 0.7548], ["O", 0.9708, 0.8817, 0.7923], ["Mg", 0.1739, 0.1607, 0.9485], ["O", 0.2852, 0.8387, 0.718], ["O", 0.6607, 0.3276, 0.9663], ["Sr", 0.6494, 0.4747, 0.7369], ["Mg", 0.2978, 0.033, 0.7165], ["Sr", 0.3081, 0.4219, 0.7503], ["Mg", 0.3572, 0.8861, 0.9415], ["Mg", 0.6639, 0.0108, 0.604], ["O", 0.8324, 0.1706, 0.5867], ["Mg", 0.3848, 0.8718, 0.6803], ["O", 0.8822, 0.6058, 0.861], ["O", 0.413, 0.2015, 0.744], ["Sr", 0.1382, 0.657, 0.8503], ["Sr", 0.4439, 0.4478, 0.9168], ["Sr", 0.8348, 0.1273, 0.7655], ["Sr", 0.4432, 0.1155, 0.6321], ["Mg", 0.7717, 0.5786, 0.6652], ["O", 0.4064, 0.4149, 0.7031], ["O", 0.1743, 0.4416, 0.8504], ["O", 0.8187, 0.6514, 0.587], ["O", 0.5341, 0.8451, 0.9239], ["Mg", 0.3438, 0.3321, 0.6064], ["O", 0.7683, 0.8834, 0.7447], ["O", 0.2018, 0.7387, 0.9149], ["O", 0.3259, 0.6775, 0.9669], ["Mg", 0.7095, 0.5797, 0.8809], ["O", 0.5001, 0.5265, 0.9645], ["O", 0.6526, 0.075, 0.7329], ["Sr", 0.5062, 0.9719, 0.8272]]}, "definitions": "The barrier for holes is the channel's valence edge less the insulator's, and that for electrons is the insulator's conduction edge less the channel's. By our own rule, the glass's valence edge passes over one filled level for every 20 anions, which in oxides usually puts it 0.2 to 0.7 eV under the highest, and with nitrogen can put it further. Its conduction edge passes over up to as many empty levels that are spread over fewer than ten atoms.", "run_times": ["r²SCAN and HSE06 on the channel's crystal (8 atoms): 8 s on 16 vCPUs (Intel Xeon).", "melt, quench and vibrations of the glass with PET-MAD, 6 runs (116 atoms): 2,060 to 2,735 s each on 4 vCPUs (AMD EPYC).", "r²SCAN relaxation of the glass in the DFT code, 6 runs (116 atoms): 131 to 851 s each on 16 vCPUs (AMD EPYC).", "levels of the glass in the DFT code, once with HSE06 and twice with dielectric-dependent PBE0, 6 runs (116 atoms): 345 to 571 s each on 16 vCPUs (AMD EPYC, Intel Xeon).", "melt and quench of the insulator on the channel with PET-MAD, 10 runs (288 atoms): 709 to 2,894 s each on 16 vCPUs (AMD EPYC, Intel Xeon).", "r²SCAN relaxation of the stack in the DFT code, 10 runs (384 atoms): 237 to 1,064 s each on 16 vCPUs (AMD EPYC, Intel Xeon)."]}